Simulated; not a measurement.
{"formula": "SrThN2", "space_group": "R-3m", "property": "Bader charges", "method": {"name": "r²SCAN, with Bader's analysis of the density", "program": "our DFT code", "known_error": "In our tests on over 100 crystals, our DFT code's and VASP's mean charges of an element differed by 0.01 e in the median, and by about 0.3 e at most, in perchlorates, where our DFT code's match a calculation with all the electrons."}, "notes": ["A Bader charge is not an oxidation state: in a salt it's usually smaller, and in an alloy it also counts how the atoms share the space.", "Our own script averages the atoms' charges, and gives any maximum of the density on a bond between two like atoms of a non-metal or metalloid to those atoms.", "The values leave out spin–orbit coupling.", "The remaining notes are on the crystal's structure and ground state.", "The gap in r²SCAN is typically 20 to 30% too narrow, by our tests.", "With spin–orbit coupling a gap in r²SCAN is usually too narrow, so it needn't be nearer the real one than the gap without."], "caution": "The crystal's structure or ground state is in some doubt; see the notes after the results.", "values": {"mean_charges_e": {"Sr": 1.44, "Th": 2.34, "N": -1.89}, "mean_basin_volumes_Å3": {"Sr": 18.0, "Th": 19.4, "N": 17.9}}, "structure": {"cell": {"a": 3.725, "c": 18.259}, "sites": [["Sr", "3a", 0, 0, 0], ["Th", "3b", 0, 0, 0.5], ["N", "6c", 0, 0, 0.2368]], "relaxed_in": "r²SCAN", "starting_structure": "a calculated one, made by putting other elements into a structure from the Materials Project or the Crystallography Open Database and relaxing it with the learned potential PET-OMat"}, "ground_state": {"method": "r²SCAN", "program": "our DFT code", "energy_above_hull_meV_per_atom": 0, "magnetic_order": "none"}, "notes_on_the_results": {"notes": ["The remaining notes are on the crystal's structure and ground state.", "Learned potentials relaxed some other structures of this formula and put them higher, and DFT didn't calculate them, so one may still be lower."]}, "run_times": {"this_property": ["Our DFT code, r²SCAN single point with Bader charges (4 atoms, 500 k-points): 3 s on 4 vCPUs (AMD EPYC)."]}}